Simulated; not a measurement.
{"film": "Ir", "face": "Ir(111)", "precursor": "Ir(EtCp)(CO)2", "co_reactants": ["N2O"], "abbreviations": {"EtCpH": "1-ethylcyclopentadiene, C7H10", "EtCp": "ethylcyclopentadienyl, C7H9"}, "about": "A calculated cycle of thermal atomic layer deposition (ALD), in growth on one face of the film itself, so it says nothing of nucleation on another material. Its values are calculated, and use a measurement only where they say so. The precursor and the process may never have been tried, and volatility wasn't calculated. * marks an adsorbed species, (g) a gas and (s) a solid. Formulas show which atoms are joined, and no multiple bonds.", "caveat": "In rev-vdW-DF2's tests of this slab with Cl, CO and an adatom, a finer k-mesh than the energies' moved an energy of adsorption by up to 0.02 eV (1.0%), a wider cell (where the site was the same) by 0.05 eV (2.3%), and more held layers by 0.06 eV (2.9%), where the percentages are of those energies' mean size.", "series": ["Thermal ALD on Ir(111) with N2O, in which the metal's precursor changes", "Thermal ALD on Ir(111) from Ir(EtCp)(CO)2, in which the co-reactant changes", "Thermal ALD from Ir(EtCp)(CO)2 and N2O, in which the film or its face changes"], "conditions": "Ir(EtCp)(CO)2 at 10 Pa for 2 s, then N2O at 100 Pa for 10 s, each followed by 5 s in vacuum.", "method": {"slab": "The slab was cut from the crystal at rev-vdW-DF2's lattice (a = 3.859 Å), and is 11.1 Å thick, with its lowest 67% of atoms held.", "dft": "Plane-wave PAW DFT in our DFT code. Each adsorbed fragment and each step was calculated alone on a slab about 11 to 14 Å wide. Learned potentials proposed poses and paths, and rev-vdW-DF2 gave the structures and the adsorbates' harmonic vibrations. r²SCAN+rVV10, optB88-vdW and RPBE are single points on those. optB88-vdW is close kin to rev-vdW-DF2, so their agreement shows little. RPBE has no dispersion, and can leave a molecule unbound on those structures, which acts as a false barrier to its landing, so its kinetics means little for bulky precursors.", "network": "The steps were listed by rule: the loss of each ligand, the scissions of small fragments, chosen transfers of H and of ligands, and the ways to volatile products. A step outside that list may be faster. A metal complex or silane that any of our cycles doses is taken only in the pose in which it lands, even where a step makes it on the face. Some have a form that is lower by 0.2 to about 2 eV, so such a step can be far too slow. A larger ligand breaks down only by the one or two routes that a rough search with the learned potential PET-MAD found easiest, and takes H in one order. That choice matters: for one Ru precursor, adding other cycles' carbon fragments cut the growth 7 to 600 times, and the precursor's own deposition thousands of times.", "rates": "Harmonic transition-state theory, on the adsorbates' own modes less a saddle's lowest, with those under 50 cm⁻¹ raised to that, and ideal gases with their full entropy. There's no tunnelling, and equivalent paths count once. Diffusion and a molecule's landing in its adsorbed state are assumed to have no barrier. An atom joins or leaves a solid, with no barrier, as a bare adatom. On a flat face a lone one usually lies well above the solid, so the last ligand may leave more easily at a real step or island. A metal atom can also do so with one of the face's O, as at a kink, and in a further run with one halogen. Either can give etching, which may or may not be real. Where DFT's layers of a compound film's own elements, or of Al or Zn, gather into islands, atoms also pass straight between those and the solids, which can speed etching as well as growth, though a step's values are a lone adatom's. Other atoms first have to leave theirs.", "simulation": "Our own mean-field rate equations, with 15 sites a nm² and nothing fitted to measurements, ran from the clean face for up to 100 cycles. Residues can go on building up for thousands, so even a growth that isn't marked as still changing may later fall, or stop. By-products never return, one with a metal, Si or B but no C or H leaves no faster than its vapour pressure in that functional allows (where it isn't also a reactant, and the calculated solids and 100 Pa of O2 can make it up; RPBE's is often many powers of ten above the others', and can give false etching), and the face keeps its structure. In a cycle, residues stay on top and block the face, and a solid that their chemical potentials favour is only noted. The precursor was also run by itself, on the steps that all its cycles on this face share, and once more with its metal's carbides, nitrides, oxides and phosphides free to grow and one atomic layer of the film within reach. Any carbon of its own can also become graphite, with no barrier, in a third such run, and in no other. In those three its own O, and its N except on a nitride, are crowded as its other fragments are. No other solid has a surface of its own, so the model can miss the growth of an oxide that ends a real window. The cycles ended sooner only where they repeated exactly, or were very slow to integrate. Any others are marked as still changing if their deposit varied by over 5% plus 0.005 atoms a nm² in the last 30, unless they swing. A swing's mean can depend on the time steps. Bare foreign adatoms that are under 1e-20 a site name no solid, unless the face also holds islands of them, or bare carbon chains.", "crowding": "A fragment's binding weakens as in DFT's layers of it, or of one with the same two or more atoms other than H, and steeply beyond the densest, which a small cell can make too sharp for a large ligand. Any other, and NH3, is raised by the layer's spreading pressure times its van der Waals footprint, and if it's volatile by at most its binding. Any attraction in DFT's layers is left out, unless single atoms gather into islands. A gas with a calculated vapour pressure counts as volatile above 1e-4 Pa, a sharp switch that can itself start or stop the growth. Only this cycle's own layers lend their curves, so another cycle on this face may crowd the same fragment differently. A molecule that may lie on top of the layer takes almost no room, so one that evaporates slowly can pile up past a layer. A metal complex's saddle is raised as its reactants are, and any other by the mean of its two sides. There are no hydrogen bonds between unlike species, so NH3 and H2O are hindered too much. In 5678 of our rev-vdW-DF2 calculations of a fragment or a saddle in a layer of another, made after this rule was chosen, the mean rise was 0.52 eV, and 0.80 eV by this rule, whose mean error was 0.50 eV (77% of the rises' mean size). 40% of those layers were of O, CO, Cl or F, and 75% on pure metals. A full layer can jam, since a step's products need their whole size in it, which can give a false lack of growth. Growth can be very sensitive to those sizes: making one residue 7% smaller cut one cycle's a hundredfold, and giving fragments that differ only in H their own sizes, in place of one, moved some onsets by over 200 K, in several functionals alike. The model also assumes that H crowds only H, that bare metal atoms crowd only each other, that a co-reactant's own O, N, halogen, Si, B, Al or Zn species crowd only each other (but for O beside a halide or oxide precursor), and that all the rest crowd each other. In DFT's layers those groups do crowd each other. The assumption stands in for a real layer's defects and for reactions on top of it, so the groups' amounts can add up to more than a real face holds. One further run has a single group. Where a layer was calculated in two cells, and its lone fragment binds more strongly in the wider one than in the narrower, that gain counts as part of the crowding here, also for the fragments that take its curve, and so isn't in the printed steps."}, "checks_against_measurements": ["This model missed our pass mark against published processes (70% of each outcome right, and temperatures within 50 K, better than guessing their median and 75% in order). So did an earlier version, whose cases guided its changes. It ran at its own doses, on flat faces, and is fitted to no case, but wasn't built blind to any. Growth counted, self-limited or not, at any temperature that the paper tried, unless one foreign solid stayed favoured. The figures are rev-vdW-DF2's. Its new cases are too few for a pass. Of 6 processes that grew the metal, it grew it in 3, but all of those are just old cases with one more dose. In 6 that grew an oxide or a nitride, it grew no metal, but nothing else either. For 7 precursors, its temperatures of decomposition were a mean 219 K from the published ones (42% of the absolute temperature; +162 K with its sign), or 120 K (23%; +40 K) if their carbon can become graphite, against 85 K for guessing their median. Many of the published ones are only upper bounds, and one is disputed. On the old cases, which are no test of the changes, it grew the metal in 19 of the 24 that did (RPBE in 4, and rev-vdW-DF2 in 2 if every adsorbate crowds every other), and wrongly in 3 of the 11 that didn't. It was off by 78 K (16%; +58 K) in 18 lowest reported temperatures of growth, against 47 K for guessing, and by 267 K (50%; +255 K) in 8 of decomposition, or 126 K (24%; +37 K) with graphite, against 86 K. Temperatures outside 50 to 650 °C count as those ends, and without graphite 9 of the 15 precursors didn't decompose below 650 °C. Most of the processes that grew the metal burn the ligands of Ru, Rh or Ir, and none confirms the model's growth from a chloride, or of a silicide or an aluminide.", "Against the tabulated enthalpies of 26 whole reactions of 12 precursors (halides, carbonyls and RuO₄), for each molecule of precursor, the mean absolute error was 1.57 eV (47% of the mean size) in rev-vdW-DF2, 1.59 (47%) in r²SCAN+rVV10, 1.94 (57%) in optB88-vdW and 1.76 (52%) in RPBE. Every one was too far uphill in every method, so the methods' spread doesn't show this error. VASP repeated three of them in all but RPBE, and was a further 0.05 to 0.36 eV uphill (2% to 13% of the error). In rev-vdW-DF2, 93 differences between them of over 0.3 eV (5.1 on average) were 15% off, and 95% had the right sign. So rev-vdW-DF2 missed our pass mark (0.5 eV and 15%). For 3 that burn two precursors' ligands, the mean absolute error was 5.53 eV (8.9% of the mean size) in rev-vdW-DF2, 4.46 (7.1%) in r²SCAN+rVV10, 5.67 (9.1%) in optB88-vdW and 4.88 (7.8%) in RPBE. So rev-vdW-DF2 missed our pass mark (the same).", "Against 15 barriers of small molecules on Ru, Rh, Ir and NiAl, derived from measurements (three are those of functionals that match molecular beams, one of them RPBE), the mean absolute error was 0.41 eV (46% of the mean size) in rev-vdW-DF2, 0.50 (55%) in r²SCAN+rVV10, 0.35 (39%) in optB88-vdW and 0.16 (18%) in RPBE. On average rev-vdW-DF2 put the 7 from the gas 0.56 eV (77%) too low, the 5 splittings on the surface 0.29 eV (31%) too low and the 3 recombinations 0.28 eV (22%) too high. In rev-vdW-DF2, 29 differences between them of over 0.2 eV (0.87 on average) were 58% off, and 86% had the right sign. So rev-vdW-DF2 missed our pass mark (0.2 eV and 25%, with differences under 50% off and 85% right in sign). RPBE met it. Trends between faces are barely tested. No measured case had a halogen, a precursor or a large ligand, or was on Mo or a silicide.", "Against 9 binding energies of H, O and small molecules on Ru, Rh and Ir, derived from measurements, the mean absolute error was 0.33 eV (29% of the mean size) in rev-vdW-DF2, 0.49 (43%) in r²SCAN+rVV10, 0.33 (29%) in optB88-vdW and 0.29 (25%) in RPBE. In rev-vdW-DF2, all of them were too strong. RPBE's error is mostly that of NH₃ and two alkanes, which it binds too weakly or not at all. In rev-vdW-DF2, 7 differences between them of over 0.2 eV (0.61 on average) were 25% off, and 100% had the right sign. So rev-vdW-DF2 missed our pass mark (0.2 eV and 25%, with differences under 50% off and 85% right in sign). Trends between faces are barely tested. No measured case had a halogen, a precursor or a large ligand, or was on Mo or a compound."], "this_network": {"fragments": 104, "steps": {"with a saddle": 171, "with no saddle on their lowest proposed path": 1, "with an estimated top": 3, "left out for want of a value": 1}, "layers": 17, "left_out": ["CH3CH* + O* → CH3C* + OH*"]}, "how_steps_are_given": "Each functional's list is the reaction energy and the barrier (electronic, in eV), and log10 of the rate constant per second at 200, 300 and 400 °C. All are for the bare face, and count from reactants that lie apart, so crowding changes them. A rate is the constant times each reactant's coverage, and a landing's is for one site at its dose's pressure. The bonds and the prefactor are rev-vdW-DF2's, and the prefactor goes with the electronic barrier at 300 °C. The lists of fastest steps rank only scissions, chosen transfers and desorption, and not additions or most other reverse steps, which may be faster.", "cycle": {"simulation": "rev-vdW-DF2's at 375 °C", "outcome": "growth; the deposit rises steeply with a longer dose of Ir(EtCp)(CO)2, to several layers", "its last cycle's balance for each Ir atom, to two figures, without traces but with side reactions, which an endless supply of gas can make huge": "1.1 Ir(EtCp)(CO)2(g) + 3.1 N2O(g) → Ir(s) + 0.056 IrO3(g) + 0.9 cyclo[C(CHCH3)CHCHCHCH](g) + 1.3 CO2(g) + 1.9 CO(g) + 0.78 H2(g) + 3.1 N2(g) + 0.095 O2(g) + 0.35 H2O(g)", "route": "One closed route along that cycle's net flows, for one unit of Ir. Others run beside it, so its net reaction needn't be the balance. On balance this route takes up no N2O.", "net": {"reaction": "Ir(EtCp)(CO)2(g) → Ir(s) + cyclo[C(CHCH3)CHCHCHCH](g) + 2 CO(g) + 1/2 H2(g)", "electronic energy, and free energy at 200, 300 and 400 °C with each gas at 1 bar, in eV": {"rev-vdW-DF2": [2.37, 0.34, -0.03, -0.39], "r²SCAN+rVV10": [2.62, 0.59, 0.22, -0.14], "optB88-vdW": [2.28, 0.25, -0.11, -0.48], "RPBE": [2.29, 0.26, -0.11, -0.47]}, "agreement": "The functionals disagree on the sign at 300 °C, where they differ by up to 0.33 eV, or 281% of its mean size.", "by_other_methods": {"about": "Enthalpy at 298 K, partly from measurement. The gases and the solid's free atoms are in each method, in Gaussians, with rev-vdW-DF2's vibrations. The atoms condense by their elements' measured enthalpies of sublimation (CRC Handbook, 2000), and a compound forms from its elements in rev-vdW-DF2. It has no spin–orbit coupling, whose lowering of a heavy atom would put deposition further downhill. No rate or simulation uses it. Against the tabulated enthalpies of 12 reductions of gaseous halides and oxides by H₂, the mean absolute error was 0.46 eV (20% of the mean size) in ωB97M-V, 0.55 (23%) in ωB97M(2) and 0.35 (15%) in CCSD(T). So ωB97M-V missed our pass mark (0.5 eV and 15%). On the 26 reactions by which the slabs' methods were checked, the mean absolute error was 0.72 eV (21% of the mean size) in ωB97M-V, 0.85 (25%) in ωB97M(2) and 0.32 (9.4%) in CCSD(T). On the 3 that burn ligands, the mean absolute error was 1.68 eV (2.7% of the mean size) in ωB97M-V, 1.68 (2.7%) in ωB97M(2) and 0.32 (2.1%) in CCSD(T) (on the 1 that gave a value). No scored case had Rh or Ir.", "enthalpy_at_25_°C_eV": {"CCSD(T)": 2.09, "ωB97M-V": 1.91, "ωB97M(2)": 2.76}}}, "doses": [{"dose": "Ir(EtCp)(CO)2", "sum": "Ir(EtCp)(CO)2(g) → Ir(s) + cyclo[C(CHCH3)CHCHCHCH](g) + 2 CO(g) + 1/2 H2(g)", "steps": [{"step": "Ir(EtCp)(CO)2(g) → Ir(EtCp)(CO)2*", "rev-vdW-DF2": [-3.63, 0.0, 3.6, 3.6, 3.6], "r²SCAN+rVV10": [-4.21, 0.0, 3.6, 3.6, 3.6], "optB88-vdW": [-3.58, 0.0, 3.6, 3.6, 3.6], "RPBE": [-1.08, 0.0, 3.6, 3.6, 3.6]}, {"step": "Ir(EtCp)(CO)2* → Ir(EtCp)(CO)* + CO*", "rev-vdW-DF2": [-0.57, 0.19, 10.5, 10.9, 11.3], "r²SCAN+rVV10": [-0.64, 0.17, 10.7, 11.2, 11.4], "optB88-vdW": [-0.61, 0.15, 11.0, 11.3, 11.6], "RPBE": [-1.18, 0.0, 13.0, 13.1, 13.1], "bonds_at_the_saddle": "Ir–C 2.38 Å", "log10_prefactor": 12.6}, {"step": "Ir(EtCp)(CO)* → Ir(EtCp)* + CO*", "rev-vdW-DF2": [-0.27, 0.07, 12.0, 12.1, 12.2], "r²SCAN+rVV10": [-0.31, 0.04, 12.3, 12.3, 12.4], "optB88-vdW": [-0.29, 0.05, 12.1, 12.2, 12.3], "RPBE": [-0.48, 0.05, 12.2, 12.3, 12.3], "bonds_at_the_saddle": "Ir–C 2.48 Å", "log10_prefactor": 12.7}, {"step": "Ir(EtCp)* → Ir(cyclo[C(CHCH3)CHCHCHCH])* + H*", "rev-vdW-DF2": [0.16, 0.78, 5.8, 7.0, 7.9], "r²SCAN+rVV10": [0.04, 0.83, 5.3, 6.6, 7.5], "optB88-vdW": [0.23, 0.81, 5.5, 6.8, 7.7], "RPBE": [0.61, 0.95, 4.0, 5.5, 6.6], "bonds_at_the_saddle": "C–H 1.87 Å", "log10_prefactor": 13.9}, {"step": "Ir(cyclo[C(CHCH3)CHCHCHCH])* → Ir* + cyclo[C(CHCH3)CHCHCHCH]*", "rev-vdW-DF2": [-0.03, 0.7, 2.7, 4.2], "r²SCAN+rVV10": [-0.05, -0.6, 1.7, 3.3], "optB88-vdW": [0.04, 0.7, 2.7, 4.2], "RPBE": [0.49, -5.0, -2.0, 0.2], "bonds_at_the_saddle": "Ir–C 2.68 Å", "log10_prefactor": 13.0}, {"step": "cyclo[C(CHCH3)CHCHCHCH]* → cyclo[C(CHCH3)CHCHCHCH](g)", "rev-vdW-DF2": [3.68, 3.68, -19.0, -12.3, -7.5], "r²SCAN+rVV10": [4.26, 4.26, -25.1, -17.3, -11.8], "optB88-vdW": [3.48, 3.48, -16.8, -10.5, -6.0], "RPBE": [1.67, 1.67, 2.4, 5.4, 7.5], "log10_prefactor": 20.1}, {"step": "CO* → CO(g)", "times": "2", "rev-vdW-DF2": [2.18, 2.18, -6.5, -2.7, 0.0], "r²SCAN+rVV10": [2.43, 2.43, -9.2, -4.8, -1.8], "optB88-vdW": [2.13, 2.13, -6.0, -2.3, 0.4], "RPBE": [1.8, 1.8, -2.5, 0.7, 2.9], "log10_prefactor": 16.5}, {"step": "2 H* → H2*", "times": "1/2", "rev-vdW-DF2": [0.96, 1.01, 4.0, 6.0, 7.3], "r²SCAN+rVV10": [1.18, 1.19, 2.2, 4.4, 6.0], "optB88-vdW": [0.88, 0.95, 4.7, 6.5, 7.8], "RPBE": [0.77, 0.93, 4.9, 6.7, 7.9], "bonds_at_the_saddle": "H–H 0.76 Å", "log10_prefactor": 14.9}, {"step": "H2* → H2(g)", "times": "1/2", "rev-vdW-DF2": [0.05, 0.05, 11.1, 11.0, 11.0], "r²SCAN+rVV10": [0.06, 0.06, 11.0, 10.9, 10.9], "optB88-vdW": [0.06, 0.06, 11.0, 10.9, 10.9], "RPBE": [-0.02, 0.0, 11.8, 11.6, 11.5], "log10_prefactor": 11.4}, {"step": "Ir* → Ir(s)", "reaction_energy_eV": {"rev-vdW-DF2": -1.83, "r²SCAN+rVV10": -1.93, "optB88-vdW": -1.73, "RPBE": -1.72}}]}]}, "competing_reactions": {"fastest_steps_of_each_reactant_and_ligand": {"Ir(EtCp)(CO)2*": [{"step": "Ir(EtCp)(CO)2* → Ir(EtCp)(CO)* + CO*", "values": "as above"}, {"step": "Ir(EtCp)(CO)2* → Ir(CO)2* + (EtCp)*", "rev-vdW-DF2": [-0.22, 0.39, 9.1, 9.9, 10.4], "r²SCAN+rVV10": [-0.24, 0.41, 9.0, 9.7, 10.2], "optB88-vdW": [-0.21, 0.43, 8.7, 9.5, 10.0], "RPBE": [-0.48, 0.29, 10.2, 10.7, 11.1], "bonds_at_the_saddle": "Ir–C 2.39 Å", "log10_prefactor": 13.3}, {"step": "Ir(EtCp)(CO)2* → Ir(cyclo[C(CHCH3)CHCHCHCH])(CO)2* + H*", "rev-vdW-DF2": [-0.65, 0.57, 8.7, 9.5, 10.0], "r²SCAN+rVV10": [-0.85, 0.61, 8.2, 9.1, 9.7], "optB88-vdW": [-0.53, 0.59, 8.5, 9.3, 9.9], "RPBE": [-0.44, 0.62, 8.2, 9.0, 9.7], "bonds_at_the_saddle": "C–H 1.59 Å", "log10_prefactor": 14.5}, {"step": "Ir(EtCp)(CO)2* → Ir(EtCp)(CO)2(g)", "rev-vdW-DF2": [3.63, 3.63, -19.4, -12.6, -7.9], "r²SCAN+rVV10": [4.21, 4.21, -25.5, -17.7, -12.2], "optB88-vdW": [3.58, 3.58, -18.7, -12.1, -7.4], "RPBE": [1.08, 1.08, 7.8, 9.8, 11.2], "log10_prefactor": 19.4}], "N2O*": [{"step": "N2O* → N2* + O*", "rev-vdW-DF2": [-2.32, 0.03, 12.9, 12.9, 12.9], "r²SCAN+rVV10": [-2.5, 0.05, 12.7, 12.8, 12.8], "optB88-vdW": [-2.36, 0.02, 13.0, 13.0, 13.1], "RPBE": [-2.34, 0.04, 12.8, 12.9, 12.9], "bonds_at_the_saddle": "N–O 1.50 Å", "log10_prefactor": 13.2}, {"step": "N2O* → N2O(g)", "rev-vdW-DF2": [0.56, 0.56, 10.4, 11.4, 12.1], "r²SCAN+rVV10": [0.74, 0.74, 8.5, 9.8, 10.7], "optB88-vdW": [0.59, 0.59, 10.2, 11.2, 11.9], "RPBE": [-0.26, 0.0, 13.0, 13.1, 13.1], "log10_prefactor": 16.4}, {"step": "N2O* → NO* + N*", "rev-vdW-DF2": [-1.36, 0.31, 9.9, 10.4, 10.8], "r²SCAN+rVV10": [-1.42, 0.38, 9.1, 9.8, 10.3], "optB88-vdW": [-1.24, 0.37, 9.2, 9.9, 10.4], "RPBE": [0.33, 9.7, 10.3, 10.7], "bonds_at_the_saddle": "N–N 1.82 Å", "log10_prefactor": 13.2}], "(EtCp)*": [{"step": "(EtCp)* → cyclo[C(CHCH3)CHCHCHCH]* + H*", "rev-vdW-DF2": [-0.56, 0.42, 9.7, 10.3, 10.8], "r²SCAN+rVV10": [-0.69, 0.35, 10.5, 10.9, 11.3], "optB88-vdW": [-0.5, 0.51, 8.7, 9.5, 10.0], "RPBE": [-0.36, 0.56, 8.2, 9.0, 9.7], "bonds_at_the_saddle": "C–H 1.39 Å", "log10_prefactor": 14.0}, {"step": "(EtCp)* + O* → cyclo[C(CHCH3)CHCHCHCH]* + OH*", "rev-vdW-DF2": [-0.3, 1.06, 3.0, 4.8, 6.0], "r²SCAN+rVV10": [-0.4, 1.13, 2.3, 4.2, 5.5], "optB88-vdW": [-0.25, 1.07, 3.0, 4.7, 6.0], "RPBE": [-0.16, 1.02, 3.4, 5.1, 6.3], "bonds_at_the_saddle": "C–H 1.43 Å, H–O 1.15 Å", "log10_prefactor": 14.1}], "CO*": [{"step": "CO* → CO(g)", "values": "as above"}, {"step": "CO* → C* + O*", "rev-vdW-DF2": [1.25, 3.12, -20.5, -14.8, -10.8], "r²SCAN+rVV10": [1.18, 3.24, -21.8, -15.9, -11.8], "optB88-vdW": [1.36, 3.23, -21.7, -15.8, -11.7], "RPBE": [1.66, 3.49, -24.5, -18.1, -13.6], "bonds_at_the_saddle": "C–O 1.82 Å", "log10_prefactor": 12.6}]}, "the_precursor_alone": {"about": "One dose and purge of the precursor on the clean face at 400 °C, in rev-vdW-DF2's simulation.", "gases_given_off_less_taken_up_per_nm2": {"CO(g)": 47, "Ir(EtCp)(CO)2(g)": -23, "cyclo[C(CHCH3)CHCHCHCH](g)": 20, "H2(g)": 19, "C2H2(g)": 0.14}, "left_on_each_nm2": {"CCHCHCCHC*": 2.3, "CCHCHC(C)CHC*": 1.0}, "one_of_its_routes": "Ir(EtCp)(CO)2(g) → Ir(s) + cyclo[C(CHCH3)CHCHCHCH](g) + 2 CO(g) + 1/2 H2(g)", "steps": [{"step": "Ir(EtCp)(CO)2(g) → Ir(EtCp)(CO)2*", "values": "as above"}, {"step": "Ir(EtCp)(CO)2* → Ir(EtCp)(CO)* + CO*", "values": "as above"}, {"step": "Ir(EtCp)(CO)* → Ir(EtCp)* + CO*", "values": "as above"}, {"step": "Ir(EtCp)* → Ir(cyclo[C(CHCH3)CHCHCHCH])* + H*", "values": "as above"}, {"step": "Ir(cyclo[C(CHCH3)CHCHCHCH])* → Ir* + cyclo[C(CHCH3)CHCHCHCH]*", "values": "as above"}, {"step": "cyclo[C(CHCH3)CHCHCHCH]* → cyclo[C(CHCH3)CHCHCHCH](g)", "values": "as above"}, {"step": "CO* → CO(g)", "times": "2", "values": "as above"}, {"step": "2 H* → H2*", "times": "1/2", "values": "as above"}, {"step": "H2* → H2(g)", "times": "1/2", "values": "as above"}, {"step": "Ir* → Ir(s)", "values": "as above"}]}, "by_thermodynamics": {"about": "Each reactant's most favourable overall reaction by itself or with the film, whatever its rate, among the calculated solids and this network's gases, by rev-vdW-DF2's free energy at 300 °C.", "Ir(EtCp)(CO)2": {"reaction": "Ir(EtCp)(CO)2(g) → Ir(s) + 23/4 C(s) + CO2(g) + 9/4 CH4(g)", "electronic energy, and free energy at 200, 300 and 400 °C with each gas at 1 bar, in eV": {"rev-vdW-DF2": [-3.76, -4.97, -5.19, -5.4], "r²SCAN+rVV10": [-3.87, -5.07, -5.3, -5.51], "optB88-vdW": [-3.78, -4.99, -5.21, -5.42], "RPBE": [-2.79, -4.0, -4.22, -4.43]}, "agreement": "The functionals agree on the sign at 300 °C, where they differ by up to 1.08 eV, or 22% of its mean size."}, "N2O": {"reaction": "1/2 Ir(s) + N2O(g) → 1/2 IrO2(s) + N2(g)", "electronic energy, and free energy at 200, 300 and 400 °C with each gas at 1 bar, in eV": {"rev-vdW-DF2": [-1.68, -1.61, -1.59, -1.57], "r²SCAN+rVV10": [-1.9, -1.83, -1.81, -1.79], "optB88-vdW": [-1.89, -1.82, -1.8, -1.78], "RPBE": [-1.3, -1.23, -1.21, -1.19]}, "agreement": "The functionals agree on the sign at 300 °C, where they differ by up to 0.60 eV, or 37% of its mean size."}}, "decomposition_in_the_gas": {"method": "Single points in Gaussian bases in our DFT code, on PBE0-D3(BJ) structures, for the single steps that a search with the learned potential OrbMol-v2 found likeliest. Saddles have transition-state theory's rates, and bonds that break without one a ceiling, from rejoining at every collision. The rates are for 10 Pa of the vapour in 100 Pa of N2, and are forward ones alone, so less is lost where the products rejoin. Surfaces, chains and routes of several steps aren't counted, and can be far faster. Against 5 measured rates of silanes' and aluminium alkyls' eliminations at high pressure, the rates were off by a mean factor of 18.1 in ωB97M-V, 19.8 in PBE0-D3(BJ) and 86.0 in r²SCAN-D4. As free-energy barriers, in ωB97M-V, 8 differences between them of over 0.2 eV (0.68 on average) were 29% off, and 100% had the right sign. So ωB97M-V missed our pass mark (tenfold, with differences under 50% off and 85% right in sign). No transition metal's rate was checked, nor the slowing at low pressure. These rates aren't in the simulation.", "Ir(EtCp)(CO)2": {"fastest_at_400_°C": "Ir(EtCp)(CO)2 → Ir(EtCp)(CO) + CO", "doubts": ["Some of these results are doubtful; see the notes after them."], "log10 of a ceiling on the calculated channels' forward rate per second at 200, 300 and 400 °C": {"ωB97M-V": [-11.0, -5.8, -2.2], "PBE0-D3(BJ)": [-13.9, -8.2, -4.2], "r²SCAN-D4": [-14.0, -8.2, -4.2], "ωB97M(2)": [-13.7, -8.0, -4.0], "CCSD(T)": [-12.3, -6.9, -3.1]}, "notes_on_the_results": {"doubts": ["The fastest channel, Ir(EtCp)(CO)2 → Ir(EtCp)(CO) + CO, needs a change of spin, so its real rate may be lower by many powers of ten."]}}, "N2O": {"fastest_at_400_°C": "N2O → N2 + O", "doubts": ["Some of these results are doubtful; see the notes after them."], "log10 of a ceiling on the calculated channels' forward rate per second at 200, 300 and 400 °C": {"ωB97M-V": [-8.2, -5.2, -3.2], "PBE0-D3(BJ)": [-12.3, -8.5, -5.9], "r²SCAN-D4": [-14.2, -10.2, -7.3], "ωB97M(2)": [-8.5, -5.5, -3.4], "CCSD(T)": [-7.4, -4.6, -2.6]}, "notes_on_the_results": {"doubts": ["The fastest channel, N2O → N2 + O, needs a change of spin, so its real rate may be lower by many powers of ten."]}}}}, "simulated_growth": {"about": "Simulated every 25 °C. Growth is the metal's atoms a nm² in the last cycle, and counts from 0.15. It's unlimited, as in chemical vapour deposition, if it's over 30 or if a dose of the precursor by itself still deposits over a quarter as much after 200 to 1,900 s of it, on the shared steps, which lack any traps or routes that this cycle's add. That deposit may then still be changing, by tenfold or more. What one reactant deposits otherwise is named at about that share, and etching is a net loss of the metal. Such rates assume an endless supply of gas. Self-limited growth needn't be saturated, since the cycle may clear the residues that stop a reactant by itself. A window is where growth is self-limited, the metal's share of the deposit is within 9 at.% of the film's, the precursor doesn't go on depositing with its residues, and no foreign solid is named. One is named only if it's favoured at the end of every dose (in unlimited growth, of the precursor's), among the elements and the incomplete set of compounds, nearly all binary, that were calculated. The face also has to hold over one atom a nm² of each of its foreign elements, even if only in whole ligands, so a solid may be favoured within a window too. Of several, the one that gains most for each of its atoms is named, though another may be more stable. Where the cycles swing, and no solid passes that test in all of them, one that passes it in over half of them is named. Wherever growth passed those tests as self-limited, up to five cycles were also run with the precursor's dose 100 times as long, and likewise with that of any co-reactant with Al or Zn. The precursor's part of a deposit is its metal, and that co-reactant's is all the rest. Unless that part was then under 4.5 atoms a nm², or under 7.5 times the usual growth, whole runs followed with the dose 10 and 100 times as long, and one that swings gives its mean. A rise from one length to the next is steep if each usual dose's length adds over 0.15 atoms a nm², and over a quarter of the usual growth. Growth doesn't count as self-limited where that part passes 45 atoms a nm² (80 for the precursor on a metal, with a co-reactant of Si or B, or with one of Al or Zn where the precursor alone deposits under 0.15) with or after a steep rise, even if it then levels off. Where the hundredfold dose gave under 45, but over 13.5 and over 22.5 times the usual growth, a dose 1,000 times as long was run too, which counts only if its own rise is steep. All those runs start from the clean face, which a longer dose can poison sooner, so a rise can be missed. The amounts are given up to 400 °C, and not for the further runs. All four functionals put every checked deposition from a halide, a carbonyl or RuO4 too far uphill, by about half of its enthalpy's mean size, so a lack of growth, or etching, may be false even where they agree.", "doubt": "At 575 °C in rev-vdW-DF2; 600 to 650 °C in r²SCAN+rVV10 the deposit rises in step with the precursor's dose, though the precursor alone deposits almost nothing. That run has only the shared steps, and may crowd the precursor's own O, N or Si differently, so either result may be false. As the precursor lands, a ligand already lets go of much of its hold on the metal, so its binding includes that, and its first barriers aren't those of the whole molecule. Whether a search finds such a form is partly chance, and can make similar precursors' binding differ by over 2 eV. The precursor's carbon has no sink in the model's main runs, so any that stays shuts the face, and limits the growth by assumption. A lack of deposition by the precursor alone, or a window's upper end, is therefore no sign that it's stable. In the other limit, if its carbon can also become graphite with no barrier, which may be too easy, the precursor alone first goes on depositing at 225 °C in rev-vdW-DF2. Only bare C atoms and chains become graphite, so any other fragments can jam the face, and delay that by over 100 K. IrO3 leaves as fast as its vapour pressure in the model allows at 350 to 400 °C in rev-vdW-DF2; 500 to 625 °C in r²SCAN+rVV10; 350 to 475 °C in optB88-vdW. That rate is an upper bound, and the pressure can be several powers of ten off, so any etching, onset or end of growth there is unsure. Growth counts as self-limited at 400 to 450 °C in rev-vdW-DF2, but may not be saturated, since at up to 100 K less the deposit rises steeply with a longer dose. Whether rev-vdW-DF2 has a window rests on which adsorbates are assumed to crowd each other.", "rev-vdW-DF2": {"outcomes": {"50 to 175 °C": "no growth of Ir, with solid C favoured", "200 to 300 °C": "self-limited growth, with solid C favoured", "325 °C": "growth, with solid C favoured; the deposit rises steeply with a longer dose of Ir(EtCp)(CO)2, to several layers", "350 to 375 °C": "growth; the deposit rises steeply with a longer dose of Ir(EtCp)(CO)2, to several layers", "400 to 450 °C": "self-limited growth", "475 to 575 °C": "growth; the deposit rises steeply with a longer dose of Ir(EtCp)(CO)2, to several layers", "600 to 650 °C": "unlimited growth, with solid C favoured"}, "°C": [100, 150, 200, 250, 300, 350, 400], "Ir in a cycle": [0, 0, 0.16, 1.6, 2.9, 16, 21], "Ir from the precursor alone, with no sink for its carbon": [0, 0.0062, 0.027, 0.28, 0.052, 0, 0], "Ir from the precursor alone, if its residues can form solids, and its carbon graphite, with no barrier": [0, 0.0062, 0.029, 0.74, 1.4, 2.1, 43], "atoms a nm² in a cycle with longer doses of Ir(EtCp)(CO)2": {"225 °C, where a longer dose's amounts are still changing": {"times as long": [1, 10, 100], "Ir": [1.1, 3.0, 6.2]}, "250 °C, where a longer dose's amounts are still changing": {"times as long": [1, 10, 100], "Ir": [1.6, 3.5, 6.5]}, "275 °C, where a longer dose's amounts are still changing": {"times as long": [1, 10, 100], "Ir": [2.9, 5.2, 4.2]}, "300 °C, where a longer dose's amounts are still changing": {"times as long": [1, 10, 100], "Ir": [2.9, 3.8, 1.4]}, "325 °C": {"times as long": [1, 10, 100], "Ir": [16, 58, 300]}, "350 °C": {"times as long": [1, 10, 100], "Ir": [16, 77, 250]}, "375 °C": {"times as long": [1, 10, 100], "Ir": [19, 76, 210]}, "400 °C": {"times as long": [1, 10, 100], "Ir": [21, 65, 190]}}, "still_changing_in_the_last_cycle": "225 to 300 °C", "C left in broken ligands by its first dose": [13, 20, 20, 20, 20, 20, 21], "at_175_°C_where_the_cycles_give_no_growth": {"left_on_each_nm2": {"O*": 8.8, "CCHCHC(C)CHC*": 2.4, "CCHCHCHCCHC*": 0.49}, "most_limiting_step": "Ir(cyclo[C(CHCH3)CHCHCHCH])* → Ir* + cyclo[C(CHCH3)CHCHCHCH]*, in the dose and purge of Ir(EtCp)(CO)2. Made ten times faster both ways, it raises the growth a few cycles later from 0.018 to 0.099, the most of 16 tried that pile up no residue. Over the last 20 of 200 more cycles the mean growth is 0.044 with that haste, and 0.014 without. It makes a bare adatom, which real growth may not need."}}, "r²SCAN+rVV10": {"outcomes": {"50 °C": "no growth of Ir, with solid IrO2 favoured", "75 to 250 °C": "no growth of Ir, with solid C favoured", "275 to 300 °C": "self-limited growth, with solid C favoured", "325 °C": "no growth of Ir, with solid C favoured", "350 to 525 °C": "self-limited growth", "550 to 650 °C": "growth; the deposit rises steeply with a longer dose of Ir(EtCp)(CO)2, to several layers"}, "°C": [100, 150, 200, 250, 300, 350, 400], "Ir in a cycle": [0, 0, 0, 0.064, 0.18, 7.8, 14], "Ir from the precursor alone, with no sink for its carbon": [0.0088, 0, 0, 0.018, 0.029, 0.014, 0], "Ir from the precursor alone, if its residues can form solids, and its carbon graphite, with no barrier": [0.0088, 0, 0, 0.03, 0.16, 8.4, 0.91], "atoms a nm² in a cycle with longer doses of Ir(EtCp)(CO)2": {"275 °C, where a longer dose's amounts are still changing": {"times as long": [1, 10, 100], "Ir": [0.23, 0.84, 1.2]}, "300 °C, where a longer dose's amounts are still changing": {"times as long": [1, 10, 100], "Ir": [0.18, 0.41, 0.89]}}, "still_changing_in_the_last_cycle": "275 to 300 °C", "earlier_cycles_that_did_grow_where_the_last_doesn't,_if_ten_or_more": {"325 °C": 25}, "C left in broken ligands by its first dose": [13, 15, 20, 20, 20, 20, 21], "at_250_°C_where_the_cycles_give_no_growth": {"left_on_each_nm2": {"O*": 9.7, "CCHCHC(C)CHC*": 1.5, "CCHCHCCHC*": 1.1, "CCHCHCHCCHC*": 0.57}, "most_limiting_step": "Ir(cyclo[C(CHCH3)CHCHCHCH])* → Ir* + cyclo[C(CHCH3)CHCHCHCH]*, in the dose and purge of Ir(EtCp)(CO)2. Made ten times faster both ways, it raises the growth a few cycles later from 0.063 to 0.14, the most of 19 tried that pile up no residue. Over the last 20 of 200 more cycles the mean growth is 0.11 with that haste, and 0.05 without. It makes a bare adatom, which real growth may not need."}}, "optB88-vdW": {"outcomes": {"50 to 150 °C": "no growth of Ir, with solid C favoured", "175 to 575 °C": "unlimited growth, with solid C favoured", "600 to 650 °C": "etching"}, "°C": [100, 150, 200, 250, 300, 350, 400], "Ir in a cycle": [0.0085, 0.12, 1.1, 8.2, 170, 220, 250], "Ir from the precursor alone, with no sink for its carbon": [0.026, 0.037, 0.37, 3.9, 9.9, 0, 0], "Ir from the precursor alone, if its residues can form solids, and its carbon graphite, with no barrier": [0.026, 0.037, 0.37, 4.9, 18, 210, 350], "still_changing_in_the_last_cycle": "225 and 275 °C", "earlier_cycles_that_did_grow_where_the_last_doesn't,_if_ten_or_more": {"150 °C": 20}, "C left in broken ligands by its first dose": [11, 17, 19, 19, 19, 20, 21], "at_150_°C_where_the_cycles_give_no_growth": {"left_on_each_nm2": {"O*": 8.3, "CCHCHC(C)CHC*": 2.6, "CCHCHCHCCHC*": 0.18}, "most_limiting_step": "Ir(cyclo[C(CHCH3)CHCHCHCH])* → Ir* + cyclo[C(CHCH3)CHCHCHCH]*, in the dose and purge of Ir(EtCp)(CO)2. Made ten times faster both ways, it raises the growth a few cycles later from 0.12 to 0.33, the most of 11 tried that pile up no residue. Over the last 20 of 200 more cycles the mean growth is 0.29 with that haste, and 0.11 without. It makes a bare adatom, which real growth may not need."}}, "RPBE": {"outcomes": {"50 to 75 °C": "no growth of Ir", "100 to 275 °C": "no growth of Ir, with solid C favoured", "300 to 325 °C": "self-limited growth, with solid C favoured", "350 to 650 °C": "unlimited growth, with solid C favoured"}, "°C": [100, 150, 200, 250, 300, 350, 400], "Ir in a cycle": [0, 0, 0, 0.015, 0.47, 2.4, 6.3], "Ir from the precursor alone, with no sink for its carbon": [0, 0, 0, 0, 0.078, 1.1, 4.4], "Ir from the precursor alone, if its residues can form solids, and its carbon graphite, with no barrier": [0, 0, 0, 0, 0.078, 1.1, 6.2], "atoms a nm² in a cycle with longer doses of Ir(EtCp)(CO)2": {"325 °C": {"times as long": [1, 10, 100], "Ir": [1.4, 2.7, 12]}}, "C left in broken ligands by its first dose": [0, 0.056, 0.37, 1.6, 5.1, 6.5, 1.2], "at_275_°C_where_the_cycles_give_no_growth": {"left_on_each_nm2": {"O*": 4.0, "Ir(cyclo[C(CHCH3)CHCHCHCH])*": 2.3}, "most_limiting_step": "Ir(cyclo[C(CHCH3)CHCHCHCH])* → Ir* + cyclo[C(CHCH3)CHCHCHCH]*, in the dose and purge of N2O. Made ten times faster both ways, it raises the growth a few cycles later from 0.12 to 0.8, the most of 12 tried that pile up no residue. Over the last 20 of 200 more cycles the mean growth is 0.75 with that haste, and 0.12 without. It makes a bare adatom, which real growth may not need."}}, "rev-vdW-DF2, if every adsorbate crowds every other": {"50 to 75 °C": "no growth of Ir", "100 to 150 °C": "unlimited growth, with solid C favoured", "175 °C": "no growth of Ir, with solid C favoured", "200 °C": "unlimited growth, with solid C favoured", "225 °C": "self-limited growth, with solid C favoured", "250 to 300 °C": "unlimited growth, with solid C favoured", "325 to 350 °C": "growth, with solid C favoured; the deposit rises steeply with a longer dose of Ir(EtCp)(CO)2, to several layers", "375 °C": "self-limited growth, with solid C favoured", "400 °C": "growth, with solid C favoured; the deposit rises steeply with a longer dose of Ir(EtCp)(CO)2, to several layers", "425 to 650 °C": "unlimited growth, with solid C favoured"}}, "one_simulated_cycle": {"about": "Cycle 4 of rev-vdW-DF2's simulation at 375 °C, on each nm². Only the largest amounts are given.", "doses": [{"dose": "Ir(EtCp)(CO)2", "gases_given_off_less_taken_up": {"CO(g)": 36, "Ir(EtCp)(CO)2(g)": -20, "cyclo[C(CHCH3)CHCHCHCH](g)": 18, "H2(g)": 15, "CO2(g)": 5.1, "H2O(g)": 2.1, "C2H2(g)": 0.079}, "left_after_its_purge": {"CCHCHC(C)CHC*": 1.6, "CCHCHCCHC*": 1.4, "O*": 0.55, "CCHCHCHC*": 0.22}}, {"dose": "N2O", "gases_given_off_less_taken_up": {"N2O(g)": -60, "N2(g)": 60, "CO2(g)": 20, "H2O(g)": 4.8, "O2(g)": 1.8, "IrO3(g)": 1.1, "NO(g)": 0.043}, "left_after_its_purge": {"O*": 7.8}}]}, "simulated_window_up_to_400_°C": {"rev-vdW-DF2": "400 °C", "r²SCAN+rVV10": "350 to 400 °C", "optB88-vdW": "none", "RPBE": "none", "agreement": "The functionals disagree on whether there is one.", "rev-vdW-DF2, if every adsorbate crowds every other": "none", "rev-vdW-DF2, if the steps whose tops weren't found have no barrier": "400 °C", "what the precursor's own deposition leaves of each window if its carbon can also become graphite with no barrier": {"rev-vdW-DF2": "none", "r²SCAN+rVV10": "400 °C"}, "caveat": "Within rev-vdW-DF2's window, a long dose of the precursor by itself favours solid C. It might go on decomposing on that solid, which the model can't show, so a real window may end far lower.", "solids_within_a_cycle": "At 375 °C rev-vdW-DF2 favours solid C after Ir(EtCp)(CO)2, by 1.01 eV an atom; and IrO2 after N2O, by 0.14 eV an atom. The model keeps such atoms on top, for another dose to remove, so a real film may be less pure, or that solid.", "self-limited growth, without the window's other conditions": {"rev-vdW-DF2": "200 to 300 and 400 °C", "r²SCAN+rVV10": "275 to 300 and 350 to 400 °C", "optB88-vdW": "none", "RPBE": "300 to 325 °C"}}}